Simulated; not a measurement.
{"series": "Cl between two crystals of Si-terminated CoSi2(111)", "what_changes": "its amount", "about": "These values are gathered from the members' own records, and the series may have further members that aren't given here. A pair of members is compared in the methods that have both. The methods disagree on it if two put it in opposite orders, each by more than any stated margin, and it's otherwise too close to tell if one is within that margin. Signs are counted likewise. A percentage is null where the mean size is within the margin. Agreement between methods doesn't show that they're right.", "quantities": [{"quantity": "the specific resistance at 300 K, in fΩ m²", "methods_and_checks": ["Landauer transmission at zero bias between perfect leads, by plane-wave DFT, with every method on one structure. The value is 1/G − (1/G₁ + 1/G₂)/2, where G₁ and G₂ are the ballistic conductances of the two leads alone. A join with foreign atoms is in the lowest form that was found with the conductors' faces free to rearrange, and not as a process would leave it. Leads of one conductor are aligned or twinned, so their clean join has no ordinary grain boundary and little or no resistance, whereas two conductors' has its own. Its values can differ twofold between nearly tied forms, or between repeats. This method missed its lab check. On sharp joins of 27 pairs of elemental metals, the main method differed from the resistances measured in cold, mostly sputtered multilayers by a factor of 1.8 on average, with 16 too high, and several off by over threefold. A magnet counted by a quarter of the sum of its two spins' resistances. Without the 4 pairs that mix most in those samples the mean factor was 1.6. Where two pairs' measurements differ by over 75%, it ordered them rightly 83% of the time. Through a layer of h-BN it was many orders of magnitude under the one measurement, whose transferred sheet may not have been in clean contact. We found no usable measurement for a conducting liner, a residue or a compound's join."], "members": [{"member": "about 3 Cl atoms per nm²", "note": "It has 3.3 per nm². From the bottom up, the repeat's layers of atoms around the Cl are 5 Si / 5 Co / 5 Si / 5 Si / 4 Co + 4 Si + 1 Cl (over 0.9 Å) / 4 Si + 1 Cl / 5 Co / 5 Si / 5 Si / 5 Co, with 0.8, 0.7, 1.5, 1.2, 2.0, 0.7, 0.8, 1.5 and 0.8 Å between their mean heights. The plane there that the fewest bonds between the leads' atoms cross has 76% as many as in the lower crystal, counting a bond as fading from 2.37 to 2.65 Å. Other forms, in r²SCAN: 1.42 (0.03 J/m² higher) and 1.42 (0.03 J/m² higher).", "r²SCAN": 1.22, "PBEsol": 1.14, "LAK": 1.31}, {"member": "about 7.5 Cl atoms per nm²", "note": "It has 8.2 per nm². From the bottom up, the repeat's layers of atoms around the Cl are 5 Co / 5 Si / 5 Cl / 5 Si / 5 Co + 5 Si, with 0.7, 3.1, 2.1 and 1.1 Å between their mean heights. One plane there is crossed by no bond of under 2.65 Å between the leads' atoms. The upper CoSi2 is distorted. In each repeat 5 Si sites, up to 1.5 Å beneath its perfect face, have no such atom within 0.8 Å. The nearest Si to the worst of them is 0.84 Å away, at about the same depth. Other forms, in r²SCAN: 90.7 (0.00 J/m² higher), 61.3 (0.11 J/m² higher, the lowest with whole leads), 63.4 (0.11 J/m² higher, with whole leads) and 67.7 (0.14 J/m² higher, with whole leads).", "r²SCAN": 99.4, "PBEsol": 77.4, "LAK": 116.0}, {"member": "about 12 Cl atoms per nm²", "note": "It has 11.4 per nm². From the bottom up, the repeat's layers of atoms around the Cl are 5 Si / 5 Co + 5 Si (over 0.7 Å) / 2 Cl / 5 Cl / 10 Si + 5 Co (over 1.5 Å), with 1.1, 2.0, 2.6 and 2.6 Å between their mean heights. One plane there is crossed by no bond of under 2.65 Å between the leads' atoms. In r²SCAN, PBEsol and LAK: under 1% of the channels pass, so this is tunnelling, for which the method gives only trends and orders of magnitude. Other forms, in r²SCAN: 464 (0.01 J/m² higher) and 497 (0.02 J/m² higher).", "r²SCAN": 256.0, "PBEsol": 196.0, "LAK": 258.0}], "agreement": {"margin": 0.02, "all methods": {"on_each_member's_sign": {"agree": 3, "disagree": 0}, "on_each_pair's_order": {"agree": 3, "disagree": 0}}, "PBEsol against r²SCAN": {"on_each_member's_sign": {"agree": 3, "disagree": 0}, "on_each_pair's_order": {"agree": 3, "disagree": 0}, "mean_difference": -27.4, "mean_absolute_difference_as_percent_of_the_mean_size": 23.0, "mean_absolute_difference_in_changes_between_members_as_percent_of_their_mean_size": 23.5}, "LAK against r²SCAN": {"on_each_member's_sign": {"agree": 3, "disagree": 0}, "on_each_pair's_order": {"agree": 3, "disagree": 0}, "mean_difference": 6.23, "mean_absolute_difference_as_percent_of_the_mean_size": 5.2, "mean_absolute_difference_in_changes_between_members_as_percent_of_their_mean_size": 6.5}}}, {"quantity": "the least work of separation that was found, with the foreign atoms free to take either face, in J/m²"}]}